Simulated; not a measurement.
{"formula": "MoIr3", "space_group": "P6_3/mmc", "property": "shifts of the vibrations at Γ with pressure", "method": {"name": "harmonic modes at Γ, from force constants by perturbation theory in r²SCAN, in cells with 2% less and more volume, with the shape and atoms relaxed", "program": "The DFT code, with our own scripts for the modes and their slopes", "known_error": "In our only test on a metal, Sb, the slope was nearly twice the measured one, while in 14 insulators without moments, half of 62 measured slopes, all under 10 cm⁻¹ per GPa, were met within 0.4."}, "notes": ["A Grüneisen parameter is −d ln ν/d ln V, and a slope is that times the frequency over the bulk modulus, both at zero pressure and 0 K.", "In our tests, two codes' Grüneisen parameters differed by up to 0.15 for lines above 170 cm⁻¹, and mostly by up to 0.4 for those from 90 to 150, and none under 90 was compared. For a line near 90 cm⁻¹ that pressure softens fast, they were −5.9 and −4.4.", "The k-points can move a metal's low modes far: in our tests a denser mesh raised one by half in one metal, and made a large imaginary one real in another.", "The values leave out spin–orbit coupling."], "caution": "Some of these results are doubtful; see the notes after them.", "values": {"highest_mode_slope_cm-1_per_GPa": 1.8, "highest_mode_gruneisen_parameter": 2.94, "least_gruneisen_parameter_of_modes_from_50_cm-1": 1.7, "modes": [{"frequency_cm-1": 101, "symmetry": "A2g", "allowed_in": "neither Raman nor infrared", "gruneisen_parameter": 2.3, "slope_cm-1_per_GPa": 0.6, "kinetic_energy_and_motion": "Ir 100%"}, {"frequency_cm-1": 123, "symmetry": "E2g", "allowed_in": "Raman", "gruneisen_parameter": 2.0, "slope_cm-1_per_GPa": 0.7, "kinetic_energy_and_motion": "Ir 88%"}, {"frequency_cm-1": 138, "symmetry": "E1g", "allowed_in": "Raman", "gruneisen_parameter": 2.0, "slope_cm-1_per_GPa": 0.8, "kinetic_energy_and_motion": "Ir 100%"}, {"frequency_cm-1": 159, "symmetry": "E1u", "allowed_in": "infrared", "gruneisen_parameter": 2.6, "slope_cm-1_per_GPa": 1.2, "kinetic_energy_and_motion": "Ir 99%"}, {"frequency_cm-1": 163, "symmetry": "E2g", "allowed_in": "Raman", "gruneisen_parameter": 1.7, "slope_cm-1_per_GPa": 0.8, "kinetic_energy_and_motion": "Ir 85%"}, {"frequency_cm-1": 172, "symmetry": "E2u", "allowed_in": "neither Raman nor infrared", "gruneisen_parameter": 2.48, "slope_cm-1_per_GPa": 1.2, "kinetic_energy_and_motion": "Ir 100%"}, {"frequency_cm-1": 172, "symmetry": "B1u", "allowed_in": "neither Raman nor infrared", "gruneisen_parameter": 1.98, "slope_cm-1_per_GPa": 0.9, "kinetic_energy_and_motion": "Ir 100%"}, {"frequency_cm-1": 173, "symmetry": "B1g", "allowed_in": "neither Raman nor infrared", "gruneisen_parameter": 1.98, "slope_cm-1_per_GPa": 0.9, "kinetic_energy_and_motion": "Ir 71%, Mo 29%"}, {"frequency_cm-1": 180, "symmetry": "B2u", "allowed_in": "neither Raman nor infrared", "gruneisen_parameter": 2.7, "slope_cm-1_per_GPa": 1.3, "kinetic_energy_and_motion": "Ir 100%"}, {"frequency_cm-1": 188, "symmetry": "A2u", "allowed_in": "infrared", "gruneisen_parameter": 3.11, "slope_cm-1_per_GPa": 1.6, "kinetic_energy_and_motion": "Mo 86%"}, {"frequency_cm-1": 194, "symmetry": "A1g", "allowed_in": "Raman", "gruneisen_parameter": 2.78, "slope_cm-1_per_GPa": 1.5, "kinetic_energy_and_motion": "Ir 100%"}, {"frequency_cm-1": 207, "symmetry": "E1u", "allowed_in": "infrared", "gruneisen_parameter": 2.79, "slope_cm-1_per_GPa": 1.6, "kinetic_energy_and_motion": "Mo 85%, Ir 15%"}, {"frequency_cm-1": 208, "symmetry": "E2g", "allowed_in": "Raman", "gruneisen_parameter": 3.12, "slope_cm-1_per_GPa": 1.8, "kinetic_energy_and_motion": "Mo 73%, Ir 27%"}, {"frequency_cm-1": 217, "symmetry": "B1g", "allowed_in": "neither Raman nor infrared", "gruneisen_parameter": 2.94, "slope_cm-1_per_GPa": 1.8, "kinetic_energy_and_motion": "Mo 71%, Ir 29%"}], "bulk_modulus_GPa": 364, "percent_change_of_axes_for_1_percent_of_volume": {"a": 0.35, "c": 0.3}}, "structure": {"cell": {"a": 5.502, "c": 4.387}, "sites": [["Mo", "2c", "1/3", "2/3", 0.25], ["Ir", "6h", 0.8336, 0.6672, 0.25]], "relaxed_in": "r²SCAN", "starting_structure": "a measured one from the Crystallography Open Database"}, "ground_state": {"method": "r²SCAN", "program": "dft", "energy_above_hull_meV_per_atom": 0, "magnetic_order": "none"}, "notes_on_the_results": {"notes": ["If it's really a metal, free electrons largely hide the infrared lines.", "A separate calculation of its harmonic spectrum, by frozen waves, found no imaginary mode at its own wavevectors."]}, "run_times": {"this_property": ["r²SCAN relaxation in a fixed cell, 5 runs (8 atoms, 891 k-points): from 6 s (1 step) to 9 s (3 steps) on 16 vCPUs (AMD EPYC), summing to 38 s.", "r²SCAN DFPT Γ-point phonons with their ground state, 3 runs (8 atoms, 891 k-points): 5.1 to 6.7 min each on 16 vCPUs (AMD EPYC), summing to 17 min.", "Together these used 4.8 vCPU-hours."]}}